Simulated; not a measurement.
{"formula": "LaYPd2As2", "space_group": "P-3m1", "property": "Bader charges", "method": {"name": "r²SCAN, with Bader's analysis of the density", "program": "our DFT code", "known_error": "In our tests on over 100 crystals, our DFT code's and VASP's mean charges of an element differed by 0.01 e in the median, and by about 0.3 e at most, in perchlorates, where our DFT code's match a calculation with all the electrons."}, "notes": ["A Bader charge is not an oxidation state: in a salt it's usually smaller, and in an alloy it also counts how the atoms share the space.", "Our own script averages the atoms' charges, and gives any maximum of the density on a bond between two like atoms of a non-metal or metalloid to those atoms.", "Electrons between the atoms, as in an electride, count as an atom's unless the density has a maximum there."], "values": {"mean_charges_e": {"La": 1.64, "Y": 1.83, "Pd": -0.73, "As": -1.0}, "mean_basin_volumes_Å3": {"La": 21.5, "Y": 15.1, "Pd": 21.5, "As": 23.8}}, "structure": {"cell": {"a": 4.356, "c": 7.737}, "sites": [["La", "1a", 0, 0, 0], ["Y", "1b", 0, 0, 0.5], ["Pd", "2d", "1/3", "2/3", 0.272], ["As", "2d", "1/3", "2/3", 0.7433]], "relaxed_in": "r²SCAN", "starting_structure": "a calculated one from the Alexandria database"}, "ground_state": {"method": "r²SCAN", "program": "our DFT code", "energy_above_hull_meV_per_atom": 7, "magnetic_order": "none"}, "run_times": {"this_property": ["Our DFT code, r²SCAN single point with Bader charges (6 atoms, 972 k-points): 24 s on 4 vCPUs (AMD EPYC)."]}}